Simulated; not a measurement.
{"material": "amorphous SiO₂/largely crystalline HfO₂ with an oxide layer of 50% Tb and 50% Ti", "family": "dipole layers between amorphous silica and largely crystalline hafnia", "design": {"dopant": "Tb", "codopant": "Ti", "share": 50}, "added_cations_1e14_per_cm2": {"Tb": 3.63, "Ti": 3.63}, "method": "Learned potentials made this structure. NEP89 quenched the two films, and PET-MAD relaxed them, and then, with every mass set to 25 u, melted the middle of the stack at 5000 K, held it at 3200 K for 4.5 ps, cooled it to 1400 K in 9 ps and then to 100 K, and relaxed it. r²SCAN in our DFT code at 500 eV (PAW, Γ point, dipole correction) then relaxed it for up to 12 steps, towards 0.12 eV/Å. Atoms tagged 0 stayed where the potentials put them, and those tagged 2 moved as one body. The undoped stacks' and crystalline oxides' values were calculated beforehand in our DFT code, with the same PAW files. A threshold shift is the vacuum step of a blank, which is the same stack with a layer of HfO₂, less this stack's. The learned potential is poor for open 4f shells, so it melted Y in place of Tb, and only the DFT relaxation tells the two apart. There Tb is trivalent, with its 4f electrons held in the core, so their levels are left out of the gap.", "check_against_measurements": "This method missed its check: for six elements, differences between mean shifts were 0.32 V off, where 0.25 was allowed and predicting no change gives 0.44. That supports a large change's direction, and not its size. The other quantities are unchecked. No measured shift was compared for Tb. Measured with Ti alone, in other stacks: about +0.25 V for 1 nm of its oxide (Maeng et al., Applied Physics Letters 96, 082905, 2010).", "limits": "There is no silicon channel, gate metal or fixed charge, and the layer was put at the interface by hand. The potentials have no explicit long-range electrostatics. PET-MAD's energies favour large dipoles more than r²SCAN's do, so it probably exaggerates differences between layers. The slab's free faces can set its gap. The melt's height is fixed by an assumed volume for each oxide, which the added thickness mostly repeats.", "note": "This is one small glass. Its step scatters from glass to glass by 0.6 to 1.2 V, depending on the layer, so only the mean of many is a prediction. A state's shares are as our DFT code divides it among the atoms, and another division would give other shares.", "caution": "Some of these results are doubtful; see the notes after them.", "zero_of_the_shifts": "The blank only adds HfO₂ to HfO₂, which should shift nothing, yet its vacuum step lies 0.26 ± 0.05 V from that of the stack with no layer, for an unknown cause. So the zero of these shifts is unsure by about that much, and those from the blank were mostly more negative than the measured ones. This layer's mean shift is negative from the blank and positive from the stack with no layer, so the calculation doesn't show which way it moves a threshold.", "threshold_shift_of_all_cells_V": {"mean": -0.234, "standard_error": 0.068, "cells": 128, "mean_from_the_stack_with_no_layer": 0.031}, "r2SCAN": {"vacuum_step_hafnia_less_silica_eV": 0.062, "slab_gap_eV": 3.498, "highest_filled_state_shares": {"Si": 0.0, "O": 0.95, "Hf": 0.05, "Tb": 0.0, "Ti": 0.0}, "lowest_empty_state_shares": {"Si": 0.01, "O": 0.22, "Hf": 0.0, "Tb": 0.02, "Ti": 0.75}, "threshold_shift_V": -2.145, "largest_force_left_eV_per_angstrom": 1.137, "dopants": {"Tb": {"effective_coordination_number": 5.15, "oxygen_bond_angstrom": 2.273, "share_of_its_oxygens_on_Si": 0.3, "share_of_its_oxygens_on_Hf": 0.55}, "Ti": {"effective_coordination_number": 4.27, "oxygen_bond_angstrom": 1.857, "share_of_its_oxygens_on_Si": 0.56, "share_of_its_oxygens_on_Hf": 0.19}}, "Si_O_Si_bridges": 41, "oxygens_on_one_Si": 13, "O_O_bonds": 0}, "structure_from_the_learned_potentials": {"cell_angstrom": [10.5, 10.5, 29.0], "elements": "Si Si Si O O Si O Si O O O O O Si O Si O Si O O O Si O O Si O O O O O Si Si Si O Si Si O Si O O O O Si O Si O O O O O Si Si O O O Si Si O O O Si O O Si O O O O O O O O Hf O O O Hf O O O O O O O O O O O Hf Hf O O O O Hf O Hf Hf Hf Hf Hf O O O O Hf O Hf O Hf Hf O O O O Hf O O Hf O Hf Hf Hf O O Hf Hf O Hf Hf O O O O Hf O O O O O O O O O Tb O O Tb Ti O Ti O Ti O O O O Ti O O O O Tb Tb O O", "tags": "1000001001111010101000100000111111001100000110100011111111101111011010001222122122122221111112211121212112121222112111222112211122122121112212211111111111111111111111", "positions_angstrom": [[2.993, 5.452, 11.445], [4.351, 6.326, 8.818], [2.448, 8.462, 7.969], [2.838, 4.144, 6.129], [7.627, 9.33, 5.271], [5.653, 1.527, 7.718], [4.944, 0.934, 9.059], [7.677, 0.293, 5.966], [6.146, 0.677, 6.399], [0.244, 6.606, 14.4], [4.616, 4.444, 16.005], [3.841, 6.348, 10.356], [5.609, 0.231, 12.658], [7.079, 5.138, 6.071], [8.147, 10.075, 11.708], [1.261, 4.443, 6.379], [8.085, 6.132, 18.119], [0.442, 7.311, 6.32], [4.079, 9.715, 10.883], [1.574, 8.473, 6.586], [0.241, 3.421, 5.578], [9.214, 2.897, 5.894], [8.643, 5.453, 12.409], [8.537, 1.519, 5.235], [8.112, 7.9, 5.901], [5.745, 7.101, 8.66], [7.882, 7.853, 7.522], [10.353, 6.924, 7.771], [9.959, 3.795, 10.095], [0.432, 9.929, 11.587], [0.05, 7.64, 9.194], [9.479, 9.281, 11.281], [9.011, 6.378, 11.199], [10.46, 6.225, 10.159], [7.291, 6.694, 8.511], [4.309, 4.074, 6.808], [7.841, 1.175, 19.842], [7.15, 10.31, 13.028], [3.362, 9.729, 8.317], [4.557, 2.524, 7.12], [8.149, 4.062, 5.51], [8.451, 0.153, 7.384], [8.473, 1.536, 8.252], [9.51, 8.744, 9.718], [3.661, 0.12, 9.612], [7.405, 5.312, 7.663], [1.494, 8.296, 9.276], [3.285, 7.091, 7.883], [7.002, 2.208, 8.322], [9.685, 7.836, 5.467], [4.077, 10.192, 12.45], [9.491, 2.469, 10.949], [7.944, 6.509, 9.983], [4.762, 8.296, 16.242], [6.432, 5.756, 13.902], [1.186, 10.19, 16.229], [1.459, 0.731, 11.474], [9.071, 1.386, 9.762], [2.712, 0.66, 12.534], [4.376, 4.826, 8.242], [1.622, 5.899, 13.969], [4.021, 4.775, 12.458], [2.256, 0.861, 10.031], [0.711, 4.62, 9.586], [0.984, 4.418, 7.999], [5.321, 0.994, 16.434], [3.832, 9.053, 13.537], [9.368, 2.627, 7.492], [7.261, 9.017, 14.007], [7.318, 6.586, 5.337], [1.026, 5.926, 5.741], [5.529, 4.662, 5.882], [1.541, 9.904, 19.591], [3.865, 6.381, 21.943], [6.352, 1.135, 23.702], [3.865, 9.881, 21.944], [6.69, 2.889, 19.682], [6.394, 6.382, 21.745], [1.147, 6.377, 21.766], [5.257, 4.62, 20.075], [6.351, 4.632, 23.699], [3.553, 1.127, 23.762], [0.069, 8.226, 19.893], [8.792, 8.129, 23.765], [1.107, 4.628, 23.722], [6.352, 8.138, 23.695], [9.121, 2.874, 21.95], [8.256, 1.038, 16.426], [6.862, 9.809, 19.735], [4.16, 8.083, 18.404], [5.305, 8.078, 20.135], [8.118, 2.985, 18.067], [1.852, 6.197, 12.336], [6.394, 9.888, 21.741], [2.404, 6.378, 23.345], [8.366, 9.823, 18.277], [1.497, 6.423, 19.567], [9.314, 4.594, 18.591], [10.239, 1.126, 22.245], [9.248, 1.189, 18.363], [7.645, 9.879, 23.33], [2.906, 6.424, 17.992], [1.148, 9.879, 21.764], [5.289, 1.144, 19.954], [0.064, 4.588, 20.148], [2.403, 2.877, 23.345], [1.927, 8.774, 15.952], [10.236, 4.626, 22.248], [7.843, 7.984, 19.818], [7.645, 6.379, 23.332], [2.404, 9.878, 23.346], [9.121, 9.877, 21.948], [0.086, 6.254, 18.109], [2.579, 1.178, 19.786], [6.396, 2.877, 21.742], [1.54, 2.881, 19.621], [3.121, 9.87, 18.183], [0.028, 1.106, 20.018], [7.644, 2.875, 23.331], [3.552, 8.128, 23.761], [4.983, 4.631, 22.226], [4.123, 4.724, 18.239], [6.686, 6.288, 19.674], [1.149, 2.872, 21.763], [3.867, 2.88, 21.946], [9.179, 7.861, 18.221], [4.176, 1.12, 18.149], [1.816, 4.376, 14.409], [4.982, 8.132, 22.224], [4.984, 1.131, 22.225], [2.958, 2.913, 17.923], [1.108, 8.13, 23.722], [8.791, 4.625, 23.763], [5.411, 6.357, 18.154], [10.237, 8.129, 22.247], [0.215, 2.969, 18.017], [0.444, 10.189, 17.748], [2.603, 8.125, 19.858], [1.108, 1.13, 23.722], [8.794, 1.125, 23.764], [10.318, 2.477, 15.112], [9.122, 6.378, 21.953], [3.551, 4.63, 23.76], [5.483, 3.047, 18.095], [8.629, 7.104, 14.373], [8.143, 3.908, 14.884], [3.108, 6.498, 14.575], [1.65, 3.029, 16.031], [7.482, 4.028, 13.319], [7.78, 1.064, 13.824], [3.417, 8.215, 15.096], [2.175, 0.946, 16.111], [9.303, 1.131, 14.925], [2.585, 4.642, 19.733], [10.452, 10.225, 15.139], [2.065, 4.507, 10.415], [7.855, 4.569, 20.053], [4.838, 4.915, 14.19], [5.81, 3.329, 13.88], [9.316, 7.793, 12.006], [8.45, 8.052, 16.314], [0.391, 1.94, 11.644], [6.43, 2.819, 16.084], [6.767, 9.655, 16.27], [5.677, 9.643, 18.194], [8.34, 2.882, 11.959]]}, "structure_after_r2SCAN": {"cell_angstrom": [10.5, 10.5, 29.0], "elements": "Si Si Si O O Si O Si O O O O O Si O Si O Si O O O Si O O Si O O O O O Si Si Si O Si Si O Si O O O O Si O Si O O O O O Si Si O O O Si Si O O O Si O O Si O O O O O O O O Hf O O O Hf O O O O O O O O O O O Hf Hf O O O O Hf O Hf Hf Hf Hf Hf O O O O Hf O Hf O Hf Hf O O O O Hf O O Hf O Hf Hf Hf O O Hf Hf O Hf Hf O O O O Hf O O O O O O O O O Tb O O Tb Ti O Ti O Ti O O O O Ti O O O O Tb Tb O O", "tags": "1000001001111010101000100000111111001100000110100011111111101111011010001222122122122221111112211121212112121222112111222112211122122121112212211111111111111111111111", "positions_angstrom": [[3.155, 5.138, 11.318], [4.351, 6.326, 8.818], [2.448, 8.462, 7.969], [2.838, 4.144, 6.129], [7.627, 9.33, 5.271], [5.653, 1.527, 7.718], [4.964, 0.923, 9.053], [7.677, 0.293, 5.966], [6.146, 0.677, 6.399], [0.636, 5.761, 14.529], [4.875, 3.875, 15.888], [3.872, 6.266, 10.356], [5.725, 0.053, 12.643], [7.079, 5.138, 6.071], [8.294, 9.93, 11.76], [1.261, 4.443, 6.379], [8.594, 5.598, 17.891], [0.442, 7.311, 6.32], [4.185, 9.618, 10.826], [1.574, 8.473, 6.586], [0.241, 3.421, 5.578], [9.214, 2.897, 5.894], [8.667, 5.265, 12.243], [8.537, 1.519, 5.235], [8.112, 7.9, 5.901], [5.745, 7.101, 8.66], [7.882, 7.853, 7.522], [10.353, 6.924, 7.771], [10.053, 3.661, 10.138], [0.563, 9.757, 11.64], [0.102, 7.563, 9.211], [9.605, 9.109, 11.367], [9.059, 6.293, 11.149], [10.524, 6.106, 10.121], [7.291, 6.694, 8.511], [4.309, 4.074, 6.808], [8.383, 0.668, 19.653], [7.245, 10.082, 13.059], [3.362, 9.729, 8.317], [4.557, 2.524, 7.12], [8.149, 4.062, 5.51], [8.451, 0.153, 7.384], [8.473, 1.536, 8.252], [9.567, 8.638, 9.783], [3.717, 0.075, 9.624], [7.405, 5.312, 7.663], [1.527, 8.25, 9.287], [3.285, 7.091, 7.883], [7.002, 2.208, 8.322], [9.685, 7.836, 5.467], [4.205, 9.995, 12.423], [9.574, 2.313, 10.945], [7.987, 6.504, 9.954], [5.163, 7.85, 16.077], [6.215, 5.297, 13.535], [1.56, 9.701, 15.957], [1.558, 0.577, 11.529], [9.124, 1.303, 9.719], [2.832, 0.459, 12.558], [4.376, 4.826, 8.242], [2.061, 5.334, 13.926], [4.197, 4.256, 12.121], [2.318, 0.79, 10.084], [0.756, 4.518, 9.585], [0.984, 4.418, 7.999], [5.765, 0.501, 16.243], [3.996, 8.743, 13.382], [9.368, 2.627, 7.492], [7.328, 8.726, 13.914], [7.318, 6.586, 5.337], [1.026, 5.926, 5.741], [5.529, 4.662, 5.882], [2.065, 9.385, 19.379], [4.447, 5.846, 21.74], [6.935, 0.599, 23.499], [4.448, 9.345, 21.741], [7.228, 2.385, 19.48], [6.977, 5.846, 21.542], [1.73, 5.842, 21.563], [5.813, 4.093, 19.864], [6.934, 4.097, 23.496], [4.135, 0.592, 23.56], [0.614, 7.716, 19.662], [9.374, 7.593, 23.562], [1.689, 4.092, 23.519], [6.934, 7.602, 23.492], [9.704, 2.339, 21.748], [8.752, 0.542, 16.289], [7.405, 9.29, 19.543], [4.662, 7.564, 18.212], [5.858, 7.536, 19.919], [8.625, 2.491, 17.862], [2.05, 5.783, 12.329], [6.976, 9.352, 21.538], [2.986, 5.843, 23.142], [8.891, 9.303, 18.104], [2.027, 5.895, 19.363], [9.835, 4.073, 18.412], [10.822, 0.59, 22.042], [9.768, 0.681, 18.18], [8.227, 9.344, 23.127], [3.4, 5.912, 17.792], [1.731, 9.344, 21.562], [5.854, 0.628, 19.792], [0.625, 4.054, 19.942], [2.986, 2.341, 23.142], [2.264, 8.254, 15.73], [10.819, 4.09, 22.045], [8.379, 7.443, 19.618], [8.227, 5.843, 23.129], [2.986, 9.343, 23.143], [9.704, 9.341, 21.746], [0.597, 5.729, 17.918], [3.144, 0.63, 19.632], [6.979, 2.342, 21.54], [2.077, 2.33, 19.432], [3.592, 9.357, 17.948], [0.589, 0.572, 19.814], [8.227, 2.34, 23.128], [4.134, 7.593, 23.559], [5.566, 4.095, 22.023], [4.614, 4.191, 18.03], [7.198, 5.759, 19.458], [1.731, 2.337, 21.56], [4.45, 2.344, 21.744], [9.693, 7.339, 18.051], [4.722, 0.566, 18.041], [2.604, 3.817, 14.208], [5.564, 7.597, 22.021], [5.567, 0.595, 22.022], [3.44, 2.312, 17.744], [1.69, 7.594, 23.52], [9.373, 4.09, 23.56], [5.908, 5.83, 17.93], [10.82, 7.593, 22.044], [0.722, 2.429, 17.833], [0.924, 9.747, 17.506], [3.141, 7.608, 19.664], [1.691, 0.594, 23.519], [9.377, 0.589, 23.561], [10.576, 2.16, 14.99], [9.704, 5.842, 21.75], [4.133, 4.094, 23.557], [5.976, 2.512, 17.907], [9.072, 6.224, 14.475], [8.336, 4.165, 14.667], [3.493, 6.059, 14.434], [2.085, 2.475, 15.89], [7.458, 3.862, 13.157], [7.915, 0.798, 13.924], [3.82, 7.796, 14.933], [2.564, 0.425, 15.727], [9.669, 0.723, 14.736], [3.12, 4.104, 19.512], [10.818, 9.807, 14.876], [2.17, 4.322, 10.262], [8.406, 4.061, 19.867], [4.793, 4.285, 14.013], [6.028, 2.832, 13.762], [9.51, 7.596, 12.042], [8.934, 7.569, 16.149], [0.442, 1.757, 11.685], [6.842, 2.309, 15.872], [7.254, 9.178, 16.106], [6.143, 9.185, 18.044], [8.391, 2.672, 11.928]]}, "notes_on_the_results": {"known_limit": "Where our DFT code holds a lanthanide's 4f shell in the core, it uses pslibrary's PAW files with an added f projector. That projector was set by agreement with VASP, so a repeat in VASP isn't wholly independent. "}, "run_times": ["melt and quench of 2 cells with the learned potential PET-MAD, 64 runs (166 atoms): 2,041 to 7,983 s each on 4 vCPUs (AMD EPYC, Intel Xeon).", "r²SCAN relaxation in our DFT code, 128 runs (166 atoms): 125 to 1,268 s each on 16 vCPUs (AMD EPYC, Intel Xeon).", "HSE06 single point in our DFT code, 4 runs (166 atoms): 578 to 921 s each on 16 vCPUs (AMD EPYC, Intel Xeon)."]}